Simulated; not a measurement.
{"formula": "Ba2LuIrO6", "space_group": "Fm-3m", "property": "surface energy and work function", "of": {"face": "(1 1 1)", "terminations": ["Lu, with BaO3 at 1.24 Å beneath it as cut", "BaO3, with Ir at 1.15 Å beneath it as cut"]}, "method": {"name": "r²SCAN on a slab", "program": "dft", "known_error": "In our r²SCAN tests on four faces of Fe and Ni, work functions were 0.25 to 1.0 eV too low, and Fe's mean surface energy matched measurement; other magnets' are untested."}, "notes": ["The slab was started in the crystal's magnetic order, and no other was tried at the face.", "The surface stress is rough: in our test on one face of a metal, it went from 0.8 to 1.9 N/m with the mesh and the thickness.", "The moments are sizes, for each element's outermost atoms, however deep those lie. Each is within a sphere whose radius is about 0.4 of its atom's shortest bond, so a change in that bond at the face changes the value by that alone.", "The cut breaks 20.2 Ba–O (2.93 Å) and 10.1 Lu–O (2.17 Å) bonds per nm², for the two new faces together.", "The slab's two sides differ, so its energy and stress are their means, and any pair of numbers is in the order of the terminations.", "The slab is bare and stoichiometric. A learned potential (PET-OMat) chose its cut and starting positions, from which r²SCAN relaxed it, with its middle held. A reconstruction may have been missed, and no other thickness was tried.", "The values leave out spin–orbit coupling.", "The remaining notes are on the crystal's structure and ground state.", "Without a U, r²SCAN can turn an insulating oxide or halide with moments into a metal.", "The magnetic orders were compared without spin–orbit coupling, which is strong on Ir, and can change which is lowest.", "r²SCAN can give a metal moments that are too large, or that the real one lacks, and can choose the wrong order."], "caution": "The crystal's structure or ground state is in some doubt; see the notes after the results.", "structure": {"cell": {"a": 8.285}, "sites": [["Ba", "8c", 0.25, 0.25, 0.25], ["Lu", "4a", 0, 0, 0], ["Ir", "4b", 0.5, 0.5, 0.5], ["O", "24e", 0.2623, 0, 0]], "relaxed_in": "r²SCAN", "starting_structure": "a calculated one from the Open Quantum Materials Database", "slab": {"atoms": 30, "thickness_A": 14.3, "surface_cell": {"a": 5.86, "b": 5.86, "gamma": 120.0}}}, "values": {"mean_surface_energy_J_per_m2": 1.7, "work_function_eV": [2.47, 4.15], "mean_tensile_surface_stress_averaged_over_directions_N_per_m": 0.9, "outer_atoms_move_out_from_slab_middle_A": [{"Lu": -0.16}, {"O": -0.09, "Ba": -0.01}], "moment_within_spheres_of_topmost_atoms_μB": [{"Ir": 0.39}, {"Ir": 0.99}], "their_moment_within_spheres_in_the_crystal_μB": [{"Ir": 0.84}, {"Ir": 0.84}]}, "ground_state": {"method": "r²SCAN", "program": "dft", "energy_above_hull_meV_per_atom": 0, "magnetic_order": "ferromagnetic"}, "notes_on_the_results": {"notes": ["Another cut of this face gives 1.58 J/m².", "The remaining notes are on the crystal's structure and ground state.", "The Ir ions lie on a symmetry axis and, by a rough count from the net moment, may have their d level partly filled. Uniform strains that split it led to no clearly lower state, but no run started from a Jahn–Teller distortion that alternates from ion to ion. So r²SCAN could have missed a gap that needs such a distortion, or an order of the orbitals or charges.", "By the formula's charges, its Ir has four 5d electrons, and in an octahedron spin–orbit coupling usually leaves such an ion with no moment (J = 0). So the real crystal may well have no moments on Ir, and no order of them. In our tests K₂OsBr₆ and Ba₂YIrO₆ kept their moments even with the coupling, though both are really non-magnetic (Warzanowski et al., doi:10.1103/PhysRevB.108.125120, 2023; and Hammerath et al., arXiv:1707.06027, 2017)."]}, "run_times": {"this_property": ["The learned potential PET-OMat, first guess at the structure, which DFT may not use (10 atoms): 8 s on 4 vCPUs (AMD EPYC).", "The learned potential PET-OMat, screening and relaxations of candidate slabs, 3 runs (at most 96 atoms): from 67 s (1 face) to 2.9 min (7 faces) on 16 vCPUs (AMD EPYC), summing to 5.5 min.", "r²SCAN relaxation in a fixed cell, 4 runs (spin-polarised, cell with vacuum): from 62 s (30 atoms, 49 k-points, 6 steps) to 4.5 min (60 atoms, 28 k-points, 7 steps) on 16 vCPUs (AMD EPYC), summing to 9.0 min.", "r²SCAN single point, 8 runs (spin-polarised): from 49 s (10 atoms, 1,600 k-points) to 3.8 min (60 atoms, 60 k-points, cell with vacuum) on 16 vCPUs (AMD EPYC), summing to 14 min.", "Together these used 7.6 vCPU-hours.", "These runs were for 4 cuts of its faces together."]}}